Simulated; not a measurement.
{"title": "Selective deposition: binding and first reactions of Ni(dmap)₂ [bis(1-dimethylamino-2-propoxo)nickel] on amorphous Si₃N₄ with 4.3 NH₂ and 4.3 NH per nm²", "notation": "A star marks what is bound to the surface. dmap is 1-dimethylamino-2-propoxo.", "series": [{"series": "Selective deposition: Ni(dmap)₂ [bis(1-dimethylamino-2-propoxo)nickel] on each surface", "what_changes": "the surface"}, {"series": "Selective deposition: each precursor on amorphous Si₃N₄ with 4.3 NH₂ and 4.3 NH per nm²", "what_changes": "the precursor"}], "method": {"slab": "The slab was cut from a glass that learned NEP potentials quenched from the melt, and that r²SCAN+rVV10 relaxed to zero stress. Its lower part is held, and the cut bonds there are capped with H. The learned PET-MAD-S 1.6 annealed both the glass and the slab's top, and r²SCAN+rVV10 then chose among several forms. The cell holds 2 copies of that patch, and the counts and areas in its description are for one. For this record DFT relaxed all but the 78 held atoms of the slab's 210 (Si₆₂N₉₂H₅₆), in a periodic cell of 14.85 by 15.68 Å at 91° (2.33 nm²) that is 32.5 Å high.", "dft": "Plane-wave PAW DFT, with a cutoff of 540 eV (around which the plane waves fade out), the Γ point alone, Gaussian smearing of 0.01 eV and a dipole correction. Each gas is one molecule in a box, at the same cutoff. Structures were converged on r²SCAN+rVV10's own forces, to 0.03 eV/Å unless a doubt says otherwise, by our optimiser, in which a learned potential only chooses the next point. Each energy is then a single point with a search for lower electronic states, magnetic ones included. The values in HSE06-D3(BJ), optB88-vdW, rev-vdW-DF2 and ωB97M-V are such single points on r²SCAN+rVV10's structures, and not those methods' own minima or saddles.", "search_for_poses": "Poses of the whole molecule were proposed by the learned potential PET-MAD-S 1.6.0 and another learned potential, from 240 starts and by brief heating. DFT relaxed 6 of the lowest. The bound state is the lowest that stayed whole, of those and of the reactions' own starts, and a lower one may exist.", "search_for_reactions": "The sorts of reaction were chosen by rule, from the molecule's groups and the face's sites. Each was searched with the potential PET-MAD (PET-MAD-S 1.6, learned from r²SCAN without spin), with D3(BJ) added, from many docked starts at a few sites of each kind and from the lowest poses, by climbing from half-made bonds and by driving them. A second search with a learned potential proposed further paths. DFT followed the likeliest paths of the likeliest sorts, going by their tops and by how firmly their products are held. A product is its own path's, and a lower one may lie at another site. A saddle has a negative curvature in DFT, and was followed down on both sides. No barrier was searched for between the gas, the bound state and a path's own start. A lower path, or another reaction altogether, may exist.", "warnings": "The optimiser's points go through the program's interface for dynamics, which can warn of a trajectory's energy whenever the search jumps to an unrelated structure. A real change of electronic state at a given structure shows against its single point, and is then listed as a doubt.", "states": "All of these are r²SCAN+rVV10's, unless a key names another method. An atom's number is its place in the cell, and a bonded neighbour is any atom within about 1.3 times the sum of the covalent radii, which at a saddle can be a mere contact. Energies count from the surface before the step, with any arriving gas far away. An imaginary wavenumber is from DFT's curvature along a direction that the optimiser's model gave, so its size is a lower limit. Atoms' moments are Hirshfeld's. A slab's gap and edges are those of the whole thin slab at its k-points, surface states and underside included, so they aren't the material's own. Where a molecule has no bound empty level, its LUMO is a state of its box. The dipole is the whole cell's, and is positive where its positive end is on top. Lists of vibrations hold the other atoms still, and so can give a smaller imaginary one. Positions are those of the molecule and the atoms that hold it, with the vacuum along +z."}, "known_errors": ["This method's transition states missed our check against measurements: r²SCAN+rVV10 put 18 of 19, mostly of small molecules on silicon and metals, lower against the gas than experiments do, and was off by 0.38 eV on average (76% of their mean size, or 3.7 decades in a rate at 250 °C), and rev-vdW-DF2 by 0.30 eV (59%). A second check judged r²SCAN+rVV10's mean errors by pass marks that we fixed beforehand. Its measurements are mostly of small molecules, and its desorptions mostly of weakly bound ones, near 200 K. The 55 free-energy barriers to desorption from metals were 22% off, mostly too high, which passes, but is no better than guessing one value for all (rev-vdW-DF2 was 30% off, mostly too low, and misses). Without Au and Ag r²SCAN+rVV10's error is 32%, which would miss. The 31 on bare oxides and graphite were 18% off, which passes (rev-vdW-DF2 was 29% off, and misses). The 20 prefactors of desorption were 1.5 decades off, mostly too high, which only just passes, but is no better than guessing one value for all. The 16 free-energy barriers to a first reaction on metals were 26% off, mostly too low, which misses (rev-vdW-DF2 was 26% off, mostly too low, and misses). The 14 free-energy barriers to a layer's decomposition on metals were 51% off, mostly too high, which misses, and is no better than guessing one value for all (rev-vdW-DF2 was 50% off, and misses). The worst was four times too high, in a perfect layer that left its fragments no free site, and 3 more layers gave no value. The 10 chances that a precursor reacts at a collision were 4.2 decades off, too high in 8, which misses, and is no better than guessing one value for all (rev-vdW-DF2 was 4.0 decades off, too high in 8, and misses). About half of those references are our estimates from the dose that saturates a face, whereas the calculation is for its best site. The 12 chances that H₂ or CH₄ reacts at a collision with a metal were 1.6 decades off, too high in 12, which passes (rev-vdW-DF2 was 1.0 decades off, too high in 10, and passes). The 43 full layers' densities were 27% off, which misses. On metals the outcome was right for 42 of 43 molecules that react on heating, and 18 of 27 that leave whole, which misses. Another 5 of its slowest cases hadn't ended. No rate was checked for a precursor of Mo, Ru or Hf, on a native oxide, or for any precursor on a layer.", "In r²SCAN+rVV10, 39 bound states moved by 0.02 eV on average (1% of the binding), and by 0.2 eV at most. The tops of 34 fastest reactions moved by 0.11 eV (11% of the barrier): four were lower by 0.1 to 0.5 eV, and three were higher, the worst by 0.8 and 1.2 eV. Once a slower reaction's top fell by 0.5 eV, which made it the fastest. Both searches share their potentials and their rules for sites, so they can miss the same path.", "Outside the rates, energies are electronic ones, extrapolated to no smearing, with no zero-point, thermal or entropy terms and no spin–orbit coupling. They hold for this slab and coverage, and the slab's size wasn't varied for this case.", "The face is one ideal slab, without steps, defects or impurities other than any that its description names, and it carries one such molecule in each cell.", "These are calculated steps on ideal slabs, and no forecast of whether or where a film grows, even where the methods agree. A rule that we built on such steps called 22 of 50 published cases of selective deposition rightly (44%), where always saying “no selectivity” gets 25.", "The Si₃N₄ slab isn't in its lowest form. The values here count from the slab as it was prepared, unless they say otherwise."], "doubts": ["This is one patch of 1.2 nm² of one glass, whose sites differ from each other and from other patches'. Its top has tetrahedra that share an edge, which may be unusually reactive.", "Some of these results are doubtful; see the notes after them."], "binding": {"value": {"quantity": "adsorption energy, which is negative where it binds. With its sign turned it's the barrier to desorption, if none lies in the way of adsorption", "eV": {"r²SCAN+rVV10": -1.2, "HSE06-D3(BJ)": -1.3, "optB88-vdW": -1.39, "rev-vdW-DF2": -1.05, "ωB97M-V": -1.31}, "agreement": "The slab's 5 methods with dispersion agree on the sign, and span 0.34 eV, or 28% of r²SCAN+rVV10's value."}, "relaxed_poses_above_the_lowest_in_r²SCAN+rVV10_eV": "0.00 (it reacted), 0.29, 0.32, 0.32 (it reacted), 0.38, 0.44. These are the relaxations' own energies, before any search for a lower magnetic state.", "held_by": "2 hydrogen bonds between its O and the face's H", "shortest_distances_Å": {"its O to the face's H": 2.08}, "states": {"the surface alone": {"bonded_neighbours_Å": {"H180": "N144 1.01", "H198": "N194 1.01"}, "bader_charges_e": {"H180": 0.37, "H198": 0.38}, "gap_eV": {"r²SCAN+rVV10": 3.77, "HSE06-D3(BJ)": 4.4}, "band_edges_from_the_vacuum_eV": {"r²SCAN+rVV10": {"highest_filled": -4.53, "lowest_empty": -0.76}, "HSE06-D3(BJ)": {"highest_filled": -5.15, "lowest_empty": -0.75}}, "dipole_e_Å": 0.96}, "the free molecule": {"bonded_neighbours_Å": {"Ni211": "O231 1.83, O212 1.83, N216 1.92, N235 1.92", "O212": "C213 1.39, Ni211 1.83", "O231": "C232 1.39, Ni211 1.83"}, "bader_charges_e": {"Ni211": 0.94, "O212": -1.13, "O231": -1.13}, "homo_lumo_gap_eV": {"r²SCAN+rVV10": 2.04, "HSE06-D3(BJ)": 4.26}}, "the bound molecule": {"bonded_neighbours_Å": {"H180": "N144 1.02", "H198": "N194 1.01", "Ni211": "O212 1.84, O231 1.84, N235 1.92, N216 1.93", "O212": "C213 1.40, Ni211 1.84", "O231": "C232 1.40, Ni211 1.84"}, "bader_charges_e": {"H180": 0.44, "H198": 0.43, "Ni211": 0.95, "O212": -1.12, "O231": -1.12, "sum over the atoms from the gas": 0.02}, "gap_eV": {"r²SCAN+rVV10": 2.06, "HSE06-D3(BJ)": 4.21}, "dipole_e_Å": 1.24}}, "vibrations": {"method": "r²SCAN+rVV10, harmonic, with imaginary wavenumbers written as negative", "moving_atoms": "C10H26N2NiO2", "zero_point_energy_less_the_reactants_eV": 0.05, "wavenumbers_per_cm": [3379, 3315, 3142, 3140, 3139, 3136, 3098, 3096, 3094, 3093, 3087, 3087, 3082, 3071, 3056, 3046, 3004, 2993, 2989, 2984, 2978, 2976, 2963, 2959, 2854, 2849, 1512, 1505, 1503, 1497, 1492, 1490, 1489, 1487, 1482, 1477, 1475, 1471, 1463, 1462, 1443, 1441, 1414, 1414, 1399, 1384, 1380, 1372, 1352, 1347, 1331, 1325, 1294, 1290, 1272, 1269, 1212, 1208, 1202, 1201, 1188, 1156, 1152, 1119, 1115, 1100, 1098, 1097, 1095, 1048, 1030, 1026, 1006, 1002, 963, 955, 927, 926, 877, 871, 851, 843, 675, 628, 606, 602, 560, 552, 525, 513, 506, 503, 443, 435, 416, 383, 376, 348, 333, 324, 315, 304, 290, 281, 274, 262, 251, 241, 223, 206, 204, 169, 162, 138, 128, 104, 74, 69, 62, 56, 41, 34, 22]}, "positions_Å": "N144 1.45 14.50 13.87; H180 1.81 14.25 14.79; N194 4.75 12.50 13.92; H198 5.03 12.12 14.82; Ni211 3.60 13.40 16.89; O212 2.02 14.34 16.85; C213 0.95 13.60 17.34; C214 -0.38 14.16 16.84; C215 1.16 12.17 16.89; N216 2.57 11.80 17.18; C217 2.74 11.42 18.59; C218 2.99 10.68 16.32; H219 0.93 13.62 18.45; H220 -0.39 14.15 15.74; H221 -1.22 13.58 17.22; H222 -0.49 15.19 17.18; H223 1.05 12.15 15.80; H224 0.48 11.44 17.34; H225 2.15 10.52 18.81; H226 2.42 12.23 19.24; H227 3.80 11.22 18.77; H228 2.87 10.96 15.28; H229 4.03 10.46 16.51; H230 2.37 9.79 16.53; O231 5.18 12.46 16.94; C232 6.29 13.30 17.10; C233 7.55 12.64 16.55; C234 6.00 14.59 16.35; N235 4.62 15.02 16.70; C236 4.10 15.94 15.67; C237 4.58 15.70 18.01; H238 6.46 13.53 18.17; H239 7.72 11.69 17.07; H240 8.43 13.27 16.71; H241 7.43 12.44 15.48; H242 6.71 15.40 16.56; H243 6.00 14.37 15.28; H244 3.06 16.17 15.89; H245 4.69 16.86 15.65; H246 4.16 15.46 14.69; H247 3.54 15.95 18.24; H248 4.98 15.05 18.78; H249 5.18 16.62 17.97"}, "reactions": [{"sort": "exchange of its dmap with the face's N–H", "equation": "N–H* + Ni(dmap)₂ → N–Ni(dmap)* + Hdmap", "reacting_bonds": {"where_the_path's_search_began": "at an NH₂ bonded to one Si, with that group's own hydrogen, from a start that also touches an NH bonded to two Si", "bonds_to_form": ["H203–O212", "Ni211–N199"], "bonds_to_break": ["N199–H203"], "pairs_that_the_search_drew_together": ["Ni211–N133"], "bonds_free_to_break_or_stay": ["Ni211–O212", "Ni211–N216"]}, "outcome": "Two saddles were found on the path. The product has a lower form, which a learned potential found and DFT relaxed, and the way to it wasn't calculated.", "doubts": ["Its rate, and any one energy for its whole equation, let the by-product leave as the product takes its settled form, which has more bonds to the face. No barrier to that was searched for, so the rate is an upper limit.", "Some of these results are doubtful; see the notes after them."], "values": [{"quantity": "barrier, from the bound molecule to the highest saddle", "eV": {"r²SCAN+rVV10": 1.19, "HSE06-D3(BJ)": 1.05, "optB88-vdW": 1.18, "rev-vdW-DF2": 1.18, "ωB97M-V": 1.1}, "agreement": "The slab's 5 methods with dispersion span 0.14 eV, or 12% of r²SCAN+rVV10's value."}, {"quantity": "energy of the highest saddle, from the reactants apart", "eV": {"r²SCAN+rVV10": 0.0, "HSE06-D3(BJ)": -0.25, "optB88-vdW": -0.21, "rev-vdW-DF2": 0.14, "ωB97M-V": -0.22}, "agreement": "The slab's 5 methods with dispersion disagree on the sign, and span 0.39 eV."}, {"quantity": "reaction energy with all the products on the surface, from the reactants apart", "eV": {"r²SCAN+rVV10": -0.08, "HSE06-D3(BJ)": -0.29, "optB88-vdW": -0.27, "rev-vdW-DF2": 0.08, "ωB97M-V": -0.3}, "agreement": "The slab's 5 methods with dispersion disagree on the sign, and span 0.38 eV, about a value near zero."}, {"quantity": "reaction energy with the by-product in the gas, from the reactants apart", "eV": {"r²SCAN+rVV10": 0.91, "HSE06-D3(BJ)": 0.61, "optB88-vdW": 0.72, "rev-vdW-DF2": 0.85, "ωB97M-V": 0.87}, "agreement": "The slab's 5 methods with dispersion agree on the sign, and span 0.30 eV, or 33% of r²SCAN+rVV10's value."}, {"quantity": "the same, with the product in its settled form", "eV": {"r²SCAN+rVV10": 0.62, "HSE06-D3(BJ)": 0.41, "optB88-vdW": 0.54, "rev-vdW-DF2": 0.63, "ωB97M-V": 0.57}, "agreement": "The slab's 5 methods with dispersion agree on the sign, and span 0.22 eV, or 35% of r²SCAN+rVV10's value."}, {"quantity": "desorption energy of the by-product, which includes the surface's relaxation afterwards, with no barrier searched for", "eV": {"r²SCAN+rVV10": 0.99, "HSE06-D3(BJ)": 0.91, "optB88-vdW": 0.98, "rev-vdW-DF2": 0.77, "ωB97M-V": 1.16}, "agreement": "The slab's 5 methods with dispersion agree on the sign, and span 0.39 eV, or 39% of r²SCAN+rVV10's value."}], "notes": ["HSE06-D3(BJ)'s values are less sure, since the program warned of saddle 2 and the path's end (dispersion reference change).", "ωB97M-V's values are less sure, since the program warned of the surface after the step (unconfirmed state).", "In ωB97M-V the atoms' moments differ much from r²SCAN+rVV10's in the surface after the step."], "states": [{"state": "the path's start", "is": "a minimum", "energy_eV": -0.87, "lengths_Å": {"H203–O212": 2.11, "Ni211–N199": 3.25, "N199–H203": 1.02, "Ni211–N133": 4.59, "Ni211–O212": 1.84, "Ni211–N216": 1.92}, "bonded_neighbours_Å": {"N133": "H175 1.02, Si119 1.71, Si103 1.74", "N199": "H201 1.02, H203 1.02, Si127 1.73", "H203": "N199 1.02", "Ni211": "O231 1.83, O212 1.84, N216 1.92, N235 1.94", "O212": "C213 1.40, Ni211 1.84", "N216": "C218 1.47, C217 1.48, C215 1.49, Ni211 1.92"}, "bader_charges_e": {"N133": -2.04, "N199": -1.58, "H203": 0.42, "Ni211": 0.95, "O212": -1.14, "N216": -1.0, "sum over the atoms from the gas": 0.01}, "gap_eV": {"r²SCAN+rVV10": 1.98, "HSE06-D3(BJ)": 4.05}, "dipole_e_Å": 1.04}, {"state": "saddle 1", "is": "a saddle", "energy_eV": -0.38, "lengths_Å": {"H203–O212": 1.99, "Ni211–N199": 2.24, "N199–H203": 1.03, "Ni211–N133": 3.83, "Ni211–O212": 1.85, "Ni211–N216": 2.22}, "angles_deg": {"N199–H203–O212": 129, "Ni211–O212–H203": 71, "H203–N199–Ni211": 76, "O212–Ni211–N199": 84, "N216–Ni211–N199": 91}, "imaginary_wavenumber_per_cm": 91, "bonded_neighbours_Å": {"N133": "H175 1.02, Si119 1.72, Si103 1.74", "N199": "H201 1.02, H203 1.03, Si127 1.76, Ni211 2.24", "H203": "N199 1.03", "Ni211": "O231 1.84, O212 1.85, N235 1.95, N216 2.22, N199 2.24", "O212": "C213 1.40, Ni211 1.85", "N216": "C218 1.46, C217 1.46, C215 1.48, Ni211 2.22"}, "bader_charges_e": {"N133": -2.05, "N199": -1.55, "H203": 0.42, "Ni211": 1.05, "O212": -1.15, "N216": -1.03}, "gap_eV": {"r²SCAN+rVV10": 1.87, "HSE06-D3(BJ)": 4.22}, "dipole_e_Å": 1.08}, {"state": "intermediate 1", "is": "a minimum", "energy_eV": -0.8, "lengths_Å": {"H203–O212": 2.57, "Ni211–N199": 1.93, "N199–H203": 1.02, "Ni211–N133": 3.95, "Ni211–O212": 1.83, "Ni211–N216": 2.92}}, {"state": "saddle 2", "is": "a saddle", "energy_eV": 0.0, "lengths_Å": {"H203–O212": 0.99, "Ni211–N199": 1.87, "N199–H203": 1.93, "Ni211–N133": 3.86, "Ni211–O212": 1.99, "Ni211–N216": 2.81}, "angles_deg": {"N199–H203–O212": 120, "Ni211–O212–H203": 82, "H203–N199–Ni211": 67, "O212–Ni211–N199": 84, "N216–Ni211–N199": 85}, "imaginary_wavenumber_per_cm": 182, "bonded_neighbours_Å": {"N133": "H175 1.02, Si119 1.71, Si103 1.74", "N199": "H201 1.01, Si127 1.69, Ni211 1.87", "H203": "O212 0.99", "Ni211": "O231 1.81, O212 1.99, N199 1.87, N235 1.95", "O212": "H203 0.99, C213 1.46, Ni211 1.99", "N216": "C218 1.45, C215 1.45, C217 1.45"}, "bader_charges_e": {"N133": -2.07, "N199": -1.68, "H203": 0.61, "Ni211": 1.0, "O212": -1.13, "N216": -1.05}, "gap_eV": {"r²SCAN+rVV10": 2.01, "HSE06-D3(BJ)": 3.96}, "dipole_e_Å": 1.67}, {"state": "the path's end", "is": "a minimum", "energy_eV": -0.08, "lengths_Å": {"H203–O212": 0.98, "Ni211–N199": 1.87, "N199–H203": 2.47, "Ni211–N133": 3.9, "Ni211–O212": 1.95, "Ni211–N216": 2.84}, "bonded_neighbours_Å": {"N133": "H175 1.02, Si119 1.71, Si103 1.74", "N199": "H201 1.01, Si127 1.70, Ni211 1.87", "H203": "O212 0.98", "Ni211": "O231 1.82, O212 1.95, N199 1.87, N235 1.97", "O212": "H203 0.98, C213 1.47, Ni211 1.95", "N216": "C215 1.45, C218 1.45, C217 1.46"}, "bader_charges_e": {"N133": -2.07, "N199": -1.65, "H203": 0.6, "Ni211": 0.98, "O212": -1.11, "N216": -1.04}, "gap_eV": {"r²SCAN+rVV10": 2.0, "HSE06-D3(BJ)": 4.04}, "dipole_e_Å": 1.57}, {"state": "the surface after the step", "is": "a minimum", "lengths_Å": {"Ni211–N199": 1.77, "Ni211–N133": 3.47}, "bonded_neighbours_Å": {"N133": "H175 1.01, Si119 1.72, Si103 1.74", "N199": "H201 1.02, Si127 1.72, Ni211 1.77", "Ni211": "N199 1.77, N235 1.95, O231 1.80"}, "bader_charges_e": {"N133": -2.02, "N199": -1.62, "Ni211": 0.89}, "gap_eV": {"r²SCAN+rVV10": 1.54, "HSE06-D3(BJ)": 3.07}, "band_edges_from_the_vacuum_eV": {"r²SCAN+rVV10": {"highest_filled": -4.14, "lowest_empty": -2.61}, "HSE06-D3(BJ)": {"highest_filled": -4.72, "lowest_empty": -1.64}}, "dipole_e_Å": 1.46}, {"state": "the leaving gas", "is": "a molecule of C₅H₁₃NO", "lengths_Å": {"H203–O212": 0.97}, "bonded_neighbours_Å": {"H203": "O212 0.97", "O212": "H203 0.97, C213 1.42", "N216": "C218 1.45, C217 1.45, C215 1.46"}, "bader_charges_e": {"H203": 0.57, "O212": -1.14, "N216": -1.05}, "homo_lumo_gap_eV": {"r²SCAN+rVV10": 5.38, "HSE06-D3(BJ)": 5.79}}, {"state": "the settled product", "bonded_neighbours_Å": {"N133": "H175 1.03, Si119 1.80, Si103 1.83, Ni211 1.98", "N199": "H201 1.02, Si127 1.68, Ni211 1.85", "Ni211": "O231 1.84, N199 1.85, N235 1.93, N133 1.98"}, "bader_charges_e": {"N133": -1.83, "N199": -1.67, "Ni211": 0.91}, "gap_eV": {"r²SCAN+rVV10": 2.2, "HSE06-D3(BJ)": 4.28}, "dipole_e_Å": 1.18}], "vibrations_at_its_top": {"method": "r²SCAN+rVV10, harmonic, with imaginary wavenumbers written as negative", "moving_atoms": "C10H28N3NiO2", "zero_point_energy_less_the_reactants_eV": -0.02, "wavenumbers_per_cm": [3539, 3296, 3277, 3220, 3137, 3135, 3112, 3111, 3097, 3095, 3095, 3091, 3091, 3077, 3061, 3058, 3055, 3044, 3032, 3019, 2998, 2988, 2961, 2949, 2906, 2896, 2894, 2878, 1502, 1500, 1495, 1494, 1489, 1485, 1483, 1483, 1479, 1476, 1473, 1470, 1467, 1464, 1448, 1447, 1435, 1424, 1420, 1398, 1391, 1390, 1382, 1372, 1368, 1337, 1326, 1302, 1290, 1289, 1262, 1211, 1205, 1198, 1167, 1160, 1149, 1147, 1116, 1107, 1097, 1093, 1091, 1066, 1060, 1053, 1031, 1029, 1005, 996, 952, 935, 930, 920, 877, 846, 839, 814, 795, 773, 671, 596, 590, 555, 545, 541, 511, 496, 475, 457, 418, 404, 395, 380, 373, 362, 339, 313, 300, 281, 277, 270, 257, 251, 247, 242, 224, 212, 182, 170, 158, 151, 129, 106, 97, 86, 77, 75, 64, 44, 39, 33, 17, -189]}, "positions_Å": {"saddle 2": "Si103 12.26 8.87 11.63; Si119 10.01 10.51 12.25; Si127 14.73 10.89 12.57; N133 11.66 10.19 12.59; H175 11.99 10.46 13.51; N199 14.18 10.28 14.05; H201 13.88 9.32 14.12; H203 15.77 10.91 14.94; Ni211 13.82 11.30 15.58; O212 15.77 11.08 15.92; C213 16.34 9.85 16.47; C214 17.69 10.18 17.06; C215 15.41 9.21 17.49; N216 14.10 8.86 16.96; C217 14.15 7.69 16.09; C218 13.13 8.67 18.01; H219 16.47 9.17 15.62; H220 17.57 10.86 17.91; H221 18.20 9.28 17.39; H222 18.31 10.67 16.31; H223 15.27 9.92 18.31; H224 15.93 8.34 17.92; H225 14.43 6.78 16.65; H226 14.86 7.84 15.28; H227 13.17 7.53 15.64; H228 13.07 9.56 18.64; H229 12.14 8.50 17.56; H230 13.36 7.80 18.66; O231 12.07 11.48 15.17; C232 11.32 12.32 16.01; C233 9.94 11.72 16.24; C234 12.09 12.50 17.30; N235 13.53 12.65 16.96; C236 14.34 12.61 18.18; C237 13.78 13.94 16.27; H238 11.18 13.31 15.54; H239 9.32 12.39 16.85; H240 10.03 10.75 16.74; H241 9.45 11.56 15.28; H242 11.75 13.36 17.89; H243 12.00 11.60 17.91; H244 14.12 11.69 18.73; H245 15.40 12.62 17.91; H246 14.12 13.47 18.82; H247 13.23 13.98 15.33; H248 13.49 14.77 16.93; H249 14.84 14.02 16.03", "the surface after the step": "Si103 12.26 8.86 11.63; Si119 10.02 10.51 12.26; Si127 14.77 10.89 12.56; N133 11.68 10.19 12.59; H175 11.92 10.31 13.57; N199 14.21 10.30 14.08; H201 14.26 9.30 14.23; Ni211 13.50 11.38 15.30; O231 11.70 11.53 15.28; C232 11.14 12.42 16.22; C233 9.79 11.90 16.67; C234 12.15 12.56 17.35; N235 13.50 12.69 16.73; C236 14.55 12.45 17.73; C237 13.68 14.03 16.14; H238 10.99 13.41 15.74; H239 9.29 12.61 17.34; H240 9.91 10.94 17.18; H241 9.17 11.74 15.79; H242 11.95 13.42 18.01; H243 12.15 11.64 17.94; H244 14.43 11.45 18.14; H245 15.52 12.52 17.24; H246 14.50 13.19 18.53; H247 12.93 14.20 15.37; H248 13.61 14.80 16.92; H249 14.66 14.09 15.65"}, "notes_on_the_results": {"doubts": ["The single point of saddle 1, whose energy is the one used, lies 0.07 eV below the run that made its structure, so the two are probably in different electronic states.", "The single point of saddle 2 has a force of 0.17 eV/Å, where the run that made its structure had 0.02.", "The single point of the path's end has a force of 0.13 eV/Å, where the run that made its structure had 0.02."]}}], "other_sorts_that_were_searched": [{"sort": "a reaction in which the face's N–Si bond parts", "equation": "Ni(dmap)₂ → NiC₁₀H₂₄N₂O₂*, with new covalent bonds, with further changes of bonds", "outcome": "DFT followed it, but its top, its product or its rate was unsound, so its values are left out. As calculated it wasn't clearly faster than those that are given, though it might be."}], "rates": {"about": "Rates are by transition-state theory, from each named method's energies on r²SCAN+rVV10's structures, with a value for each temperature. The spread is the range of the methods' logarithms. rev-vdW-DF2 and optB88-vdW are close kin, so their agreement shows little. Gases are ideal, with their translation, rigid rotation, symmetry number and spin. Calculated vibrations are r²SCAN+rVV10's harmonic ones, of the whole molecule and of the surface's light atoms that it engages. A small imaginary one counts as real, and any under 50 cm⁻¹ is raised to that. Every site is taken to cover 0.2 nm², to match the calculated one, to ignore its neighbours and to trap each molecule that strikes it while it's empty. Desorption follows from that by detailed balance. “At once” marks a constant over kT/h, about 10¹³ s⁻¹, where this theory fails and no spread is given. A reaction's rate is how fast an unreacted site is converted for good, if that were its only reaction. A product can fall back until its by-product leaves, or until a further step uses it up, which is assumed to take a second. Only the time that a site spends unreacted is counted, so a rate can exceed that step's. The rate includes the wait for a molecule, so it can't exceed the collisions, and methods that all reach that limit may still differ on the barrier. Tunnelling, other conformers and a weakly bound molecule's free gliding are left out, so the spread isn't the whole error. These are single steps on an ideal face, and not rates of growth.", "celsius": [150, 250, 350, 450], "gas_pressure_Pa": 10, "log10_collisions_with_a_site_per_second": [4.2, 4.2, 4.1, 4.1], "the_whole_molecule": {"vibrations": "calculated", "entropy_of_adsorption_J_per_mol_K_at_250_C_and_1_bar": -206, "desorption": {"log10_prefactor_per_second_at_250_C": 18.7, "arrhenius_activation_energy_eV_at_250_C": {"r²SCAN+rVV10": 1.08, "rev-vdW-DF2": 0.94, "optB88-vdW": 1.28, "HSE06-D3(BJ)": 1.19, "ωB97M-V": 1.2}, "log10_rate_constant_per_second": {"r²SCAN+rVV10": [5.8, 8.3, 9.9, 11.1], "rev-vdW-DF2": [7.5, 9.7, 11.1, 12.1], "optB88-vdW": [3.5, 6.4, 8.4, 9.8], "HSE06-D3(BJ)": [4.5, 7.3, 9.1, 10.4], "ωB97M-V": [4.4, 7.1, 9.0, 10.3], "spread": [4.0, 3.3, 2.7, 2.3]}}, "log10_share_of_sites_taken_if_it_did_not_react": {"r²SCAN+rVV10": [-1.6, -4.1, -5.8, -7.0], "rev-vdW-DF2": [-3.3, -5.5, -7.0, -8.0], "optB88-vdW": [-0.1, -2.3, -4.2, -5.7], "HSE06-D3(BJ)": [-0.5, -3.1, -5.0, -6.3], "ωB97M-V": [-0.4, -3.0, -4.8, -6.2], "spread": [3.2, 3.2, 2.8, 2.3]}}, "reactions": [{"equation": "N–H* + Ni(dmap)₂ → N–Ni(dmap)* + Hdmap", "vibrations": "calculated", "over_its_transition_state_from_the_bound_molecule": {"log10_prefactor_per_second_at_250_C": 13.7, "arrhenius_activation_energy_eV_at_250_C": {"r²SCAN+rVV10": 1.16, "rev-vdW-DF2": 1.15, "optB88-vdW": 1.15, "HSE06-D3(BJ)": 1.01, "ωB97M-V": 1.06}, "log10_rate_constant_per_second": {"r²SCAN+rVV10": [-0.1, 2.5, 4.3, 5.6], "rev-vdW-DF2": [0.0, 2.6, 4.4, 5.7], "optB88-vdW": [0.0, 2.6, 4.4, 5.7], "HSE06-D3(BJ)": [1.6, 3.9, 5.5, 6.6], "ωB97M-V": [1.0, 3.4, 5.1, 6.3], "spread": [1.7, 1.4, 1.2, 1.0]}}, "log10_reverse_rate_constant_per_second": {"r²SCAN+rVV10": [12.9, 13.0, 13.1, 13.2], "rev-vdW-DF2": ["at once", "at once", "at once", "at once"], "optB88-vdW": ["at once", "at once", "at once", "at once"], "HSE06-D3(BJ)": ["at once", "at once", "at once", "at once"], "ωB97M-V": [12.9, 13.0, 13.1, 13.2]}, "log10_chance_that_a_colliding_molecule_reacts_before_it_leaves": {"r²SCAN+rVV10": [-6.3, -5.8, -5.6, -5.5], "rev-vdW-DF2": [-7.8, -7.3, -6.9, -6.6], "optB88-vdW": [-5.3, -4.3, -4.2, -4.2], "HSE06-D3(BJ)": [-3.8, -3.7, -3.9, -4.0], "ωB97M-V": [-5.6, -4.4, -4.0, -4.0], "spread": [4.0, 3.6, 3.0, 2.6]}, "log10_rate_per_site_per_second": {"r²SCAN+rVV10": [-2.2, -1.6, -1.5, -1.4], "rev-vdW-DF2": [-3.6, -3.2, -2.8, -2.5], "optB88-vdW": [-1.9, -0.1, 0.0, -0.1], "HSE06-D3(BJ)": [0.2, 0.4, 0.2, 0.1], "ωB97M-V": [-1.6, -0.3, 0.1, 0.1], "spread": [3.8, 3.6, 3.0, 2.6]}}]}, "notes_on_the_results": {"doubts": ["The search for poses also met a reacted state at about -1.5 eV in r²SCAN+rVV10, below the bound molecule and every product on the surface that is given. No path to it is given, so the molecule may be held more firmly than these values and rates suggest."]}, "run_times": ["placing of the adsorbate's starts, by geometry alone: 15 s on 4 vCPUs (AMD EPYC).", "relaxations with a learned potential, and not DFT, 2 runs (249 atoms): 1 to 82 s each on one shared H100.", "anneals by molecular dynamics, and relaxations with a learned potential, and not DFT, 3 runs (229 to 249 atoms): 27 to 61 s each on one shared H100.", "search for poses with the learned potential PET-MAD-S 1.6.0 and D3 (249 atoms): 5,436 s on 16 vCPUs (AMD EPYC).", "r²SCAN+rVV10 relaxation, with the learned potential PET-MAD choosing the steps, 14 runs (210 to 249 atoms): 72 to 1,237 s each on 16 vCPUs (AMD EPYC, Intel Xeon).", "r²SCAN+rVV10 single point, with a search for lower electronic states, 18 runs (210 to 249 atoms): 88 to 1,679 s each on 16 vCPUs (AMD EPYC, Intel Xeon).", "r²SCAN+rVV10 relaxation of a molecule in the DFT code, with the learned potential PET-MAD choosing the steps (39 atoms): 140 s on 16 vCPUs (Intel Xeon).", "r²SCAN+rVV10 single point of a molecule in the DFT code, with a search for lower electronic states (39 atoms): 70 s on 16 vCPUs (AMD EPYC).", "search for the step's paths with the learned potential PET-MAD and D3(BJ) (249 atoms): 19,514 s on 16 vCPUs (AMD EPYC).", "first guesses at the step's saddles with the learned potential PET-MAD and D3(BJ) (249 atoms): 1,414 s on 16 vCPUs (AMD EPYC).", "searches for saddles and their ends with a learned potential, and not DFT, 3 runs (249 atoms): 33 to 467 s each on one shared H100.", "turning groups about their bonds, with no energies: 3 s on 4 vCPUs (AMD EPYC).", "checks of the proposed structures with the learned potential PET-MAD and D3(BJ) (249 atoms): 624 s on 8 vCPUs (Intel Xeon).", "r²SCAN+rVV10 search for saddles and their ends in the DFT code, with the learned potential PET-MAD choosing the steps, 2 runs (249 atoms): 2,687 to 2,953 s each on 32 vCPUs (Intel Xeon).", "r²SCAN+rVV10 search for saddles and their ends in the DFT code, with the learned potential PET-MAD choosing the steps, 2 runs (249 atoms): 2,677 to 2,934 s each on 16 vCPUs (AMD EPYC, Intel Xeon).", "r²SCAN+rVV10 relaxation of a molecule in the DFT code, with the learned potential PET-MAD choosing the steps (20 atoms): 67 s on 8 vCPUs (Intel Xeon).", "r²SCAN+rVV10 single point of a molecule in the DFT code, with a search for lower electronic states (20 atoms): 76 s on 8 vCPUs (Intel Xeon).", "rev-vdW-DF2 single point, with a search for lower electronic states, 3 runs (210 to 249 atoms): 106 to 279 s each on 16 vCPUs (AMD EPYC, Intel Xeon).", "optB88-vdW single point, with a search for lower electronic states, 3 runs (210 to 249 atoms): 90 to 501 s each on 16 vCPUs (AMD EPYC, Intel Xeon).", "HSE06-D3(BJ) single point, with a search for lower electronic states, 2 runs (229 to 249 atoms): 1,122 to 1,197 s each on 16 vCPUs (AMD EPYC).", "a run of the DFT code that needed more memory, 6 runs (229 to 249 atoms): 532 to 17,740 s each on 16 vCPUs (AMD EPYC, Intel Xeon).", "ωB97M-V single point, with a search for lower electronic states, 2 runs (229 to 249 atoms): 2,711 to 5,872 s each on 32 vCPUs (Intel Xeon).", "rev-vdW-DF2 single point of a molecule in the DFT code, with a search for lower electronic states (39 atoms): 187 s on 16 vCPUs (Intel Xeon).", "optB88-vdW single point of a molecule in the DFT code, with a search for lower electronic states (39 atoms): 113 s on 16 vCPUs (Intel Xeon).", "HSE06-D3(BJ) single point of a molecule in the DFT code, with a search for lower electronic states (39 atoms): 344 s on 16 vCPUs (AMD EPYC).", "ωB97M-V single point of a molecule in the DFT code, with a search for lower electronic states (39 atoms): 1,740 s on 16 vCPUs (Intel Xeon).", "rev-vdW-DF2 single point of a molecule in the DFT code, with a search for lower electronic states (20 atoms): 193 s on 8 vCPUs (Intel Xeon).", "optB88-vdW single point of a molecule in the DFT code, with a search for lower electronic states (20 atoms): 214 s on 8 vCPUs (Intel Xeon).", "HSE06-D3(BJ) single point of a molecule in the DFT code, with a search for lower electronic states (20 atoms): 67 s on 8 vCPUs (AMD EPYC).", "ωB97M-V single point of a molecule in the DFT code, with a search for lower electronic states (20 atoms): 530 s on 8 vCPUs (Intel Xeon).", "HSE06-D3(BJ) single point, with a search for lower electronic states (210 atoms): 19 s on one H100.", "ωB97M-V single point, with a search for lower electronic states (210 atoms): 53 s on one H200.", "rev-vdW-DF2 single points on 5 structures in the DFT code, with a search for lower electronic states (249 atoms): 3,582 s on 16 vCPUs (Intel Xeon).", "optB88-vdW single points on 5 structures in the DFT code, with a search for lower electronic states (249 atoms): 2,981 s on 16 vCPUs (Intel Xeon).", "HSE06-D3(BJ) single points on 5 structures in the DFT code, with a search for lower electronic states (249 atoms): 16,769 s on 32 vCPUs (Intel Xeon).", "a run of the DFT code that needed more memory, 2 runs (229 to 249 atoms): 7,458 to 10,084 s each on 32 vCPUs (Intel Xeon).", "ωB97M-V single points on 5 structures in the DFT code, with a search for lower electronic states (249 atoms): 22,300 s on 60 vCPUs (AMD EPYC).", "rev-vdW-DF2 single points on 3 structures in the DFT code, with a search for lower electronic states (249 atoms): 457 s on 16 vCPUs (AMD EPYC).", "optB88-vdW single points on 3 structures in the DFT code, with a search for lower electronic states (249 atoms): 1,914 s on 16 vCPUs (Intel Xeon).", "HSE06-D3(BJ) single points on 3 structures in the DFT code, with a search for lower electronic states (249 atoms): 4,500 s on 32 vCPUs (AMD EPYC).", "ωB97M-V single points on 3 structures in the DFT code, with a search for lower electronic states (249 atoms): 8,457 s on 60 vCPUs (AMD EPYC).", "r²SCAN+rVV10 force constants by finite differences in the DFT code, 21 runs (39 to 249 atoms): 215 to 5,531 s each on 16 vCPUs (AMD EPYC, Intel Xeon).", "r²SCAN+rVV10 force constants by finite differences in the DFT code (20 atoms): 582 s on 8 vCPUs (AMD EPYC)."]}